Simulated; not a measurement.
{"formula": "TbRe2SiC", "space_group": "Cmcm", "property": "relaxed structure and formation energy", "method": {"name": "r²SCAN", "program": "our DFT code", "known_error": "On compounds of trivalent lanthanides with 4f in the core in our tests, it missed measured volumes by 1.5% and five formation enthalpies by 0.1 eV per atom on average. Its competing phases and elements may have used any of our builds. Put on one zero, their energies agreed within 0.13 meV per atom in nine of ten, but about one magnetic run in fifty ended in another state."}, "notes": ["A learned potential took the relaxation's first steps, and DFT finished it. No distortion of lower symmetry was looked for, except any that an order of spins or orbitals brings, so the crystal may be unstable against one.", "The values with spin–orbit coupling rest on a further run, with no atom moved. All the others leave it out. In our tests on six compounds, our DFT code and VASP differed by 0.01 eV per atom on average in the coupling's effect on the formation energy. The coupling's change in the states at the Fermi level is from a coarse mesh of k-points, which in our tests left it up to 0.06 per eV per atom off.", "The hull is built from a list of measured and predicted phases of these elements, in the same method. Most of those were relaxed by a learned potential and then loosely by DFT, which in a few left the potential's cell as it was.", "The states at the Fermi level are averaged over about 0.1 eV.", "Our list of phases has no other structure of this formula, so none was compared.", "Tb is calculated as trivalent, with its 4f electrons held in the core, so their moment and levels are left out. Its PAW file is pslibrary's, regenerated with an added f projector that was set by agreement with VASP.", "Holding 4f in the core leaves false steps in formation energy from one lanthanide to the next. The energy above the hull mostly cancels these steps. A frozen 4f shell overstates the lanthanides' contraction.", "Its values with spin–orbit coupling are our DFT code's without it, plus the changes that VASP finds in r²SCAN, since our DFT code can't add it with our PAW files that hold 4f electrons in the core."], "values": {"formation_energy_eV_per_atom": -0.557, "energy_above_hull_meV_per_atom": 0, "band_gap_eV": 0.0, "states_at_fermi_level_per_eV_per_atom": 0.43, "unenhanced_sommerfeld_coefficient_mJ_per_K2_per_mol_of_atoms": 1.01, "density_g_per_cm3": 12.23, "volume_Å3_per_atom": 15.52, "magnetic_order_without_4f_moments": "none", "formation_energy_with_spin_orbit_eV_per_atom": -0.541, "band_gap_with_spin_orbit_eV": 0.0, "states_at_fermi_level_with_spin_orbit_per_eV_per_atom": 0.45, "dimensions_of_bonding": 3, "is_polar": false, "nearest_neighbours_Å": {"Re–C": 1.94, "Re–Si": 2.47, "Tb–C": 2.72}, "neighbours": {"Tb": "4 C at 2.72 Å, 3 Si (1 at 3.01 and 2 at 3.12 Å), 10 Re (4 at 3.32 and 6 at 3.36 Å) and 2 Tb at 3.74 Å", "Re": "1 C at 1.94 Å, 3 Si (1 at 2.47 and 2 at 2.49 Å), 3 Re (2 at 2.72 and 1 at 2.74 Å) and 5 Tb (2 at 3.32 and 3 at 3.36 Å)", "Si": "6 Re (2 at 2.47 and 4 at 2.49 Å) and 3 Tb (1 at 3.01 and 2 at 3.12 Å)", "C": "2 Re at 1.94 Å (180° apart) and 4 Tb at 2.72 Å [CRe₂Tb₄ octahedron]"}, "shortest_distances_of_other_pairs_Å": {"Si–Si": 3.95}, "lowest_mixture_of_other_formulas": [{"formula": "Tb2Re2Si2C", "space_group": "C2/m", "share_of_atoms": 0.7, "formation_energy_eV_per_atom": -0.711, "structure_is_from": "the Materials Project"}, {"formula": "Re2C", "space_group": "P6_3/mmc", "share_of_atoms": 0.3, "formation_energy_eV_per_atom": -0.085, "structure_is_from": "the Materials Project"}], "energy_above_that_mixture_meV_per_atom": -34}, "structure": {"cell": {"a": 3.945, "b": 10.841, "c": 7.258}, "sites": [["Tb", "4c", 0, 0.4575, 0.25], ["Re", "8f", 0, 0.174, 0.0613], ["Si", "4c", 0, 0.7349, 0.25], ["C", "4a", 0, 0, 0]], "relaxed_in": "r²SCAN", "before_relaxation": {"source": "a calculated one from the Materials Project", "space_group": "Cmcm", "cell": {"a": 3.96, "b": 10.897, "c": 7.315}, "sites": [["Tb", "4c", 0, 0.4574, 0.25], ["Re", "8f", 0, 0.1747, 0.0604], ["Si", "4c", 0, 0.7348, 0.25], ["C", "4a", 0, 0, 0]]}}, "notes_on_the_results": {"notes": ["Through its 4 C, Tb shares edges with 4 Tb, and corners with 4 Tb (Tb–C–Tb 180°). That count leaves out Re and Si.", "The formation energy is relative to hcp Tb (taken without spin, though weak 5d moments would lower that metal by about 20 meV per atom in r²SCAN with 4f frozen), hcp Re, diamond Si and graphite.", "The relaxed crystal is itself among the listed phases, one from the Materials Project, and the Materials Project or the COD lists a sample in its space group.", "No lower state came from starting with parallel or opposed spins."]}, "run_times": {"relaxation_and_ground_state": ["Our DFT code, r²SCAN single point, 8 runs (10 atoms): from 11 s (240 k-points, light settings) to 26 s (240 k-points, spin-polarised, light settings) on 4 vCPUs (AMD EPYC), summing to 2.5 min.", "Our DFT code, r²SCAN single point, 3 runs (spin-polarised, light settings): from 11 s (10 atoms, 240 k-points) to 17 s (20 atoms, 120 k-points) on 16 vCPUs (AMD EPYC), summing to 42 s.", "Our DFT code, r²SCAN relaxation (10 atoms, 240 k-points, 5 steps): 10 s on 16 vCPUs (AMD EPYC).", "Our DFT code, r²SCAN single point with band energies (10 atoms, 300 k-points, bands at 244 k-points): 12 s on 16 vCPUs (AMD EPYC)."]}}